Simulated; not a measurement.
{"formula": "Ca2YWO6", "space_group": "P2_1/c", "property": "a calculation that gave no result", "of": {"calculation": "magnetocrystalline anisotropy", "settings": {"functional": "r2SCAN", "self-consistent": false}}, "method": {"name": "magnetocrystalline anisotropy, for the crystal as relaxed in r²SCAN+U (U = 3 eV on W)", "program": "dft"}, "notes": ["The remaining notes are on the crystal's structure and ground state.", "The gap in r²SCAN+U may be too narrow, but a U on Mo or W can also open a gap in a crystal that is really a metal.", "The magnetic orders were compared without spin–orbit coupling, which is strong on W, and can change which is lowest.", "r²SCAN+U can choose the wrong magnetic order, or give one to a crystal that really has none.", "A U can give moments to a compound with one d electron that really has none, as it does the metal SrVO₃, and VO₂, whose ions really pair."], "caution": "The crystal's structure or ground state is in some doubt; see the notes after the results.", "structure": {"cell": {"a": 5.567, "b": 5.792, "c": 9.861, "beta": 125.2}, "sites": [["Ca", "4e", 0.2396, 0.056, 0.7505], ["Y", "2a", 0, 0, 0], ["W", "2d", 0.5, 0, 0.5], ["O", "4e", 0.1644, 0.1759, 0.4495], ["O", "4e", 0.2572, 0.7092, 0.4363], ["O", "4e", 0.3773, 0.0488, 0.2654]], "relaxed_in": "r²SCAN+U (U = 3 eV on W)", "starting_structure": "a calculated one from the Alexandria database"}, "ground_state": {"method": "r²SCAN+U", "program": "dft", "energy_above_hull_meV_per_atom": 61, "magnetic_order": "ferromagnetic", "kind_of_order_is_decided_in_this_method": false}, "notes_on_the_results": {"notes": ["The anisotropy is not settled, since second variation couldn't be solved, and self-consistent runs alone aren't made for an order of so low a symmetry. The finest k-mesh has 168 points, with a smearing of 0.1 eV.", "The remaining notes are on the crystal's structure and ground state.", "The lowest calculated mixture of competing phases rests on the fitted energy of W, with which that metal's compounds are usually off by 0.1 eV for each of its atoms, and seldom by over 0.3. Alloys and other metal-rich compounds of W are left out in r²SCAN+U, and one of them might lower the mixture.", "The magnetic order is undecided, since the lowest states are too close to rank with confidence.", "The gap depends on the order: in r²SCAN+U and on the same k-points, another state, with opposed spins and no net moment, has a gap that is 0.35 eV wider."]}, "run_times": {"this_calculation": ["r²SCAN single point with force-theorem magnetic anisotropy, stopped by an error (20 atoms, 36 k-points, spin-polarised): 38 s on 16 vCPUs (AMD EPYC).", "r²SCAN single point (20 atoms, 36 k-points, spin-polarised): 51 s on 4 vCPUs (AMD EPYC).", "r²SCAN single point, 2 runs (20 atoms, spin-polarised): 24 s (60 k-points) and 57 s (168 k-points) on 16 vCPUs (AMD EPYC).", "pymatgen, Ewald sums of magnetic dipoles: 1 s on 4 vCPUs (AMD EPYC).", "Together these used 35 vCPU-minutes."]}}